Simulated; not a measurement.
{"formula": "C18H28Cl4N4O10S2Zn", "space_group": "P-1", "property": "Bader charges", "method": {"name": "r²SCAN+rVV10, with Bader's analysis of the density", "program": "our DFT code", "known_error": "In our tests on over 100 crystals, our DFT code's and VASP's mean charges of an element differed by 0.01 e in the median, and by about 0.3 e at most, in perchlorates, where our DFT code's match a calculation with all the electrons."}, "notes": ["Sites are numbered by element in the order of the structure's list, and are given only where an element's atoms differ by 0.05 e or more.", "A Bader charge is not an oxidation state: in a salt it's usually smaller, and in an alloy it also counts how the atoms share the space.", "Our own script averages the atoms' charges, and gives any maximum of the density on a bond between two like atoms of a non-metal or metalloid to those atoms.", "The remaining notes are on the crystal's structure and ground state.", "The gap in r²SCAN+rVV10 is typically 20 to 30% too narrow, by our tests."], "structure": {"cell": {"a": 7.912, "b": 9.174, "c": 9.801, "alpha": 88.05, "beta": 96.67, "gamma": 108.41}, "sites": [["N", "2i", 0.3102, 0.2811, 0.7056], ["N", "2i", 0.3164, 0.7156, 1.0015], ["H", "2i", 0.1065, 0.7215, 0.1026], ["H", "2i", 0.1219, 0.3961, 0.7188], ["H", "2i", 0.2136, 0.4138, 0.5589], ["H", "2i", 0.1813, 0.517, 0.103], ["H", "2i", 0.3461, 0.5165, 0.7039], ["H", "2i", 0.303, 0.0822, 0.8083], ["H", "2i", 0.2474, 0.4847, 0.943], ["H", "2i", 0.4096, 0.5398, 0.089], ["H", "2i", 0.4353, 0.2835, 0.529], ["H", "2i", 0.4445, 0.2619, 0.0809], ["H", "2i", 0.4949, 0.9073, 0.9177], ["H", "2i", 0.4207, 0.6191, 0.3279], ["H", "2i", 0.499, 0.1759, 0.6687], ["H", "2i", 0.3768, 0.7571, 0.7988], ["Zn", "1a", 0, 0, 0], ["C", "2i", 0.0513, 0.1168, 0.3992], ["C", "2i", 0.0874, 0.8894, 0.5219], ["C", "2i", 0.1404, 0.0073, 0.4255], ["C", "2i", 0.2063, 0.787, 0.0363], ["C", "2i", 0.2426, 0.4094, 0.6704], ["C", "2i", 0.2368, 0.171, 0.7919], ["C", "2i", 0.2872, 0.5553, 0.036], ["C", "2i", 0.4657, 0.2799, 0.6403], ["C", "2i", 0.4432, 0.7836, 0.9033], ["O", "2i", -0.0121, 0.3344, 0.235], ["O", "2i", 0.1039, 0.1646, 0.8518], ["O", "2i", 0.1385, 0.1702, 0.1485], ["O", "2i", 0.2144, 0.9203, 0.9991], ["O", "2i", 0.2967, 0.3578, 0.3249], ["S", "2i", 0.1232, 0.2593, 0.2655], ["Cl", "2i", 0.1939, 0.7515, 0.5321], ["Cl", "2i", 0.3239, 0.0174, 0.3433]], "relaxed_in": "r²SCAN+rVV10", "starting_structure": "a measured one from the Crystallography Open Database"}, "values": {"mean_charges_e": {"N": -1.31, "H": 0.07, "Zn": 1.48, "C": 0.5, "O": -1.34, "S": 3.48, "Cl": -0.17}, "charges_of_unlike_sites_e": {"H1": 0.11, "H2": 0.08, "H3": 0.07, "H4": 0.08, "H5": 0.06, "H6": 0.1, "H7": 0.04, "H8": 0.04, "H9": 0.08, "H10": 0.07, "H11": 0.07, "H12": 0.08, "H13": 0.04, "H14": 0.06, "C1": -0.08, "C2": 0.13, "C3": 0.14, "C4": 1.51, "C5": 0.31, "C6": 1.5, "C7": 0.34, "C8": 0.3, "C9": 0.31, "O1": -1.39, "O2": -1.25, "O3": -1.4, "O4": -1.25, "O5": -1.4}, "mean_basin_volumes_Å3": {"N": 11.4, "H": 6.3, "Zn": 8.7, "C": 8.6, "O": 16.0, "S": 4.9, "Cl": 27.2}}, "ground_state": {"method": "r²SCAN+rVV10", "program": "our DFT code", "energy_above_hull_meV_per_atom": 275, "magnetic_order": "none"}, "notes_on_the_results": {"notes": ["The remaining notes are on the crystal's structure and ground state.", "Its volume ends 6% smaller than in the measured structure from which it began. The calculation leaves out thermal and zero-point expansion."]}, "run_times": {"this_property": ["Our DFT code, r²SCAN+rVV10 single point with Bader charges (67 atoms, 60 k-points): 74 s on 16 vCPUs (AMD EPYC)."]}}